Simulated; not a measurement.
{"property": "how strain changes a hop's barrier", "host": "zinc-blende BN", "formula": "BN", "defect": "an interstitial Sb", "symbol": "Sb_i", "method": "Plane-wave PAW DFT, in a supercell of 256 sites with one k-point away from Γ, Gaussian smearing of 0.01 eV and no symmetry, at 0 K and without vibrations, dispersion or spin–orbit coupling. The starts are the lowest form and the highest saddle of the lowest path for long-range travel that a search with elastic bands had found in r²SCAN, without strain and with an older build. r²SCAN relaxed the atoms to 0.005 eV/Å without strain, and to 0.01 at each strain of the series. The saddle, to twice those forces, came from a minimum-mode search that tested its curvature and order once but not its ends, and was mostly followed by relaxations across that mode and our own Newton steps along it. HSE06 and PBEsol each moved the atoms again, without strain. Each method has its own lattice and elastic constants, and its cutoff's middle is 570 eV in r²SCAN, 510 eV in HSE06 and 510 eV in PBEsol. Each relaxed cell was searched for lower electronic states. A strained one starts from the unstrained structure and magnetic order, so another form may come lower under strain. Dipoles come from the stress less the perfect supercell's, averaged over the defect's own symmetry. Charged formation energies have Kumagai and Oba's correction, with r²SCAN's static permittivity and its slope in the strain. Their dipoles take the band edge's own slope, in place of the program's estimated offset. A barrier is a plain difference of energies.", "known_error": "This kind missed its check against measurements. The main methods missed five measured migration volumes, all small, by 93% of their mean size on average. Only one was in a host with a gap, germanium, where r²SCAN has the right sign but over twice the size. No saddle's anisotropy was checked. A migration volume can depend on the supercell's size, mostly in oxides and Ge. In r²SCAN a larger supercell changed 13 of 77 migration volumes by over 10% and 0.5 Å³, with a median of 19% among those. Ten of them were among the 32 in oxides, and two among the five in Ge.", "definitions": "Strain and stress are positive in tension. The conventional cell's a lies along x and its b in the plane of x and y, and tensors are listed as xx, yy, zz, yz, xz and xy. The elastic dipole is minus the formation energy's slope in the strain, with the atoms' chemical potentials fixed. The relaxation volume is that energy's slope in the pressure, where 1 Å³ is 6.24 meV/GPa. It's the crystal's change of volume at a fixed number of sites. An atom's listed neighbours are only its nearest, and may leave out bonds that are over about a tenth longer. A charged defect's values depend on where its electrons go, and have the Fermi level tied to the valence band's top unless they name the conduction band. Where a strain splits either edge, dipoles and slopes take its mean. The barrier is the saddle's energy over the lowest form's, which needn't lie beside it, and leaves out the defect's formation. The migration dipole is the saddle's less the mean over the lowest form's orientations, and a positive migration volume means that pressure raises the barrier. Under biaxial strain the crystal is a film on the named plane with a free face, and under uniaxial stress a bar along the named direction with free sides, both by linear elasticity. Slopes are for the printed orientation under each equivalent plane or direction. The series takes at each sign the one that lowers the energy most, as if the defect could turn, and does so for the form and the saddle separately, so it gives the easiest copy of this hop, which needn't be enough for long-range travel. The barrier's slopes hold only while a strain splits the lowest form's orientations by less than kT.", "notes": ["In its lowest form the added Sb has taken a site of B, and the atom between the sites is the B that it ousted.", "In the search its energy depended noticeably on the supercell's size.", "Another saddle on the path lay within 0.15 eV of this one, and could become the highest under strain.", "Another path's top lay within 0.15 eV of this saddle, and could come lower under strain.", "This charge needn't be the stable one at a given Fermi level.", "The series changes the barrier by more than the margin at which the search met another form. No such rival was strained, so at the larger strains this needn't be the barrier to travel."], "host_crystal": {"space_group": "F-43m", "a_b_c_Å": {"r²SCAN": [3.61, 3.61, 3.61], "HSE06": [3.596, 3.596, 3.596], "PBEsol": [3.606, 3.606, 3.606]}, "volume_per_atom_Å3": {"r²SCAN": 5.88, "HSE06": 5.81, "PBEsol": 5.86}, "bulk_modulus_GPa": {"r²SCAN": 390, "HSE06": 404, "PBEsol": 386}, "elastic_constants_in_r²SCAN_GPa": {"C11": 823, "C12": 174, "C44": 467}, "band_gap_eV": {"r²SCAN": 5.0, "HSE06": 5.8, "PBEsol": 4.29}, "gap_under_pressure_meV_per_GPa": {"r²SCAN": 3.3, "HSE06": 3.3, "PBEsol": 2.7}}, "lowest_form": {"charge": 3, "net_spin_μB": 0, "structure_in_r²SCAN": {"point_group_within_0.04_Å": "3m", "in_words": "One Sb has 4 N at 1.90 to 1.92 Å and 1 B at 2.13 Å, and lies 0.16 Å from a site of B, which in the perfect crystal has 4 neighbours at a mean 1.56 Å. One B lies between the sites, with 3 N at 1.53 Å, 3 B at 1.76 Å and 1 Sb at 2.13 Å. The host's other largest moves are N by 0.39 Å, N by 0.39 Å and N by 0.39 Å.", "nearest_atoms_Å": ["B 0.61 0.61 0.61", "Sb -0.61 -0.61 -0.61", "N 2.04 0.23 0.23", "N 0.23 2.04 0.23", "N 0.23 0.23 2.04", "B 1.19 -0.95 1.19", "B -0.95 1.19 1.19", "B 1.19 1.19 -0.94", "N 0.37 -1.91 0.37", "N -1.91 0.37 0.37", "N 0.37 0.37 -1.91", "N -1.72 -1.72 -1.72"]}, "Bader_charges_and_volumes_in_r²SCAN": "Sb +2.55 e and 9.2 Å³; B +1.19 e and 3.1 Å³; the perfect host's B +2.26 e and 1.5 Å³; the perfect host's N -2.26 e and 10.3 Å³", "elastic_dipole_eV": {"r²SCAN": [60.5, 60.5, 60.5, -3.4, -3.4, -3.4], "HSE06": [60.4, 60.4, 60.4, -3.3, -3.3, -3.3], "PBEsol": [58.9, 58.9, 58.9, -2.9, -2.9, -2.9]}, "relaxation_volume_Å3": {"r²SCAN": 24.8, "HSE06": 23.9, "PBEsol": 24.4}, "relaxation_volume_with_the_Fermi_level_at_the_conduction_band_Å3": {"r²SCAN": 26.4, "HSE06": 25.5, "PBEsol": 25.7}}, "saddle": {"charge": 3, "net_spin_μB": 0, "structure_in_r²SCAN": {"point_group_within_0.04_Å": "1", "in_words": "One Sb has 4 N at 1.90 to 2.02 Å and 1 B at 2.27 Å, and lies 0.35 Å from a site of B, which in the perfect crystal has 4 neighbours at a mean 1.56 Å. One B lies between the sites, with 2 N at 1.43 to 1.44 Å and 1 B at 1.45 Å. One B lies between the sites, with 2 N at 1.36 to 1.42 Å and 1 B at 1.45 Å. A site of B, which in the perfect crystal has 4 neighbours at a mean 1.56 Å, is empty, with 4 N at 1.67 to 1.88 Å from its middle. A site of N, which in the perfect crystal has 4 neighbours at a mean 1.56 Å, is empty, with 1 Sb at 1.28 Å and 3 B at 1.71 to 1.86 Å from its middle. In all, the count of empty sites is 2, and that of guests and atoms off their own sites 4. The host's other largest moves are B by 0.47 Å, N by 0.41 Å and N by 0.33 Å.", "nearest_atoms_Å": ["N -0.41 -1.12 1.34", "Sb -1.00 -0.89 -0.45", "B 0.59 1.16 0.29", "B 0.68 1.28 -1.15", "N 1.57 2.18 -1.64", "B 0.91 -0.81 1.55", "N -0.24 0.36 -1.74", "N -0.48 2.03 0.66", "N 1.52 0.13 0.67", "B -1.32 -2.44 1.61", "B 0.57 -2.51 -0.63", "N -2.33 -1.70 -1.55", "N -2.30 0.31 0.54"]}, "elastic_dipole_eV": {"r²SCAN": [74.5, 50.3, 104.0, -6.0, -12.8, 1.2], "HSE06": [73.1, 50.8, 104.0, -7.0, -11.7, 2.8], "PBEsol": [72.5, 49.4, 99.0, -7.8, -13.5, 1.2]}, "relaxation_volume_Å3": {"r²SCAN": 31.3, "HSE06": 30.1, "PBEsol": 30.6}, "relaxation_volume_with_the_Fermi_level_at_the_conduction_band_Å3": {"r²SCAN": 32.9, "HSE06": 31.7, "PBEsol": 31.9}}, "hop": {"largest_moves_between_its_ends": "N by (0.2, 1.6, 0.8) Å", "barrier_eV": {"r²SCAN": 6.22, "HSE06": 6.53, "PBEsol": 6.17}, "migration_dipole_eV": {"r²SCAN": [14.1, -10.1, 43.6, -6.0, -12.8, 1.2], "HSE06": [12.7, -9.6, 43.6, -7.0, -11.7, 2.8], "PBEsol": [13.7, -9.4, 40.2, -7.8, -13.5, 1.2]}, "migration_volume_Å3": {"r²SCAN": 6.5, "HSE06": 6.2, "PBEsol": 6.1}, "slopes_of_the_barrier": {"meV_per_%_of_biaxial_strain": {"(0 0 1)": {"r²SCAN": 145, "HSE06": 161, "PBEsol": 142}, "(0 1 0)": {"r²SCAN": -619, "HSE06": -606, "PBEsol": -582}, "(1 0 0)": {"r²SCAN": -276, "HSE06": -284, "PBEsol": -244}}, "meV_per_%_of_strain_under_uniaxial_stress": {"[1 1 0]": {"r²SCAN": 61, "HSE06": 53, "PBEsol": 60}, "[1 -1 0]": {"r²SCAN": 85, "HSE06": 109, "PBEsol": 84}, "[1 0 -1]": {"r²SCAN": -439, "HSE06": -422, "PBEsol": -427}, "[0 1 1]": {"r²SCAN": -79, "HSE06": -74, "PBEsol": -46}, "[0 1 -1]": {"r²SCAN": -199, "HSE06": -213, "PBEsol": -201}, "[1 0 1]": {"r²SCAN": -184, "HSE06": -190, "PBEsol": -161}}}, "classical_rates_with_an_assumed_prefactor_of_1e13_per_s": {"at_400_°C": {"log10_of_hops_per_s": {"r²SCAN": -33.6, "HSE06": -35.9, "PBEsol": -33.2}, "factor_at_1_GPa_of_pressure": {"r²SCAN": 0.5, "HSE06": 0.51, "PBEsol": 0.52}, "range_of_the_methods_in_decades": 2.7}}}, "agreement_of_the_methods": "Each of the defect's volumes and slopes has 3 methods. Of the 14 that aren't close to zero, they agree on every sign, and their range is a median 6% of the largest size.", "series_in_r²SCAN": {"hydrostatic_pressure": {"volume_change_%": [-1.5, 0.0, 1.5], "pressure_GPa": [6.04, 0.0, -5.69], "lowest_form": {"mean_distance_from_Sb_to_its_4_nearest_N_Å": [1.898, 1.905, 1.913]}, "saddle": {"mean_distance_from_Sb_to_its_4_nearest_N_Å": [1.937, 1.945, 1.953]}, "barrier_eV": [6.462, 6.224, 5.986]}, "biaxial_strain_on_(0 0 1)_unless_another_is_named": {"strain_%": [-2.0, -1.0, 0.0, 1.0, 2.0], "stress_GPa": [-19.91, -9.59, 0.0, 8.9, 17.17], "volume_change_per_unit_strain": 1.58, "lowest_form": {"mean_distance_from_Sb_to_its_4_nearest_N_Å": [1.889, 1.897, 1.905, 1.914, 1.922]}, "saddle": {"plane": ["(0 0 1)", "(0 0 1)", null, "(0 1 0)", "(0 1 0)"], "mean_distance_from_Sb_to_its_4_nearest_N_Å": [1.933, 1.939, 1.945, 1.953, 1.962]}, "barrier_eV": [5.878, 6.065, 6.224, 5.605, 4.988]}, "uniaxial_stress_along_[1 1 0]_unless_another_is_named": {"strain_%": [-1.0, 0.0, 1.0], "stress_GPa": [-9.6, 0.0, 8.99], "volume_change_per_unit_strain": 0.79, "lowest_form": {"direction": ["[1 1 0]", null, "[1 -1 0]"], "mean_distance_from_Sb_to_its_4_nearest_N_Å": [1.902, 1.905, 1.911]}, "saddle": {"direction": ["[1 -1 0]", null, "[1 0 -1]"], "mean_distance_from_Sb_to_its_4_nearest_N_Å": [1.943, 1.945, 1.949]}, "barrier_eV": [6.17, 6.224, 5.813]}}, "run_times": ["r²SCAN relaxation and search for lower states of the perfect supercell, in the DFT code (256 atoms): 100 s on 8 vCPUs (AMD EPYC).", "r²SCAN relaxation and search for lower states, in the DFT code (257 atoms): 188 s on 8 vCPUs (AMD EPYC 9755).", "r²SCAN relaxations and searches for lower states under strain of the perfect supercell, in the DFT code, 6 runs (256 atoms): 153 to 380 s each on 8 vCPUs (AMD EPYC).", "r²SCAN relaxations and searches for lower states under strain, in the DFT code (257 atoms): 1,367 s on 8 vCPUs (AMD EPYC 9755).", "r²SCAN saddle search and search for lower states, in the DFT code (257 atoms): 1,035 s on 8 vCPUs (AMD EPYC 9755).", "r²SCAN saddle searches and searches for lower states under strain, in the DFT code (257 atoms): 2,565 s on 8 vCPUs (AMD EPYC 9755).", "HSE06 relaxation and search for lower states of the perfect supercell, in the DFT code (256 atoms): 29 s on one H200.", "HSE06 relaxation and search for lower states, in the DFT code (257 atoms): 32 s on one H100.", "HSE06 saddle search and search for lower states, in the DFT code (257 atoms): 101 s on one H100.", "PBEsol relaxation and search for lower states of the perfect supercell, in the DFT code (256 atoms): 63 s on 8 vCPUs (AMD EPYC).", "PBEsol relaxation and search for lower states, in the DFT code (257 atoms): 136 s on 8 vCPUs (AMD EPYC 9755).", "PBEsol saddle search and search for lower states, in the DFT code (257 atoms): 268 s on 8 vCPUs (AMD EPYC 9755)."]}